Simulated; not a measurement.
{"formula": "Ba2Pt6AlSi", "space_group": "R-3m", "property": "plasma frequency and Fermi velocity", "method": {"name": "r²SCAN", "program": "The DFT code and BoltzTraP2 26.3.1", "known_error": "In our tests on 28 metals, its plasma frequencies missed the measured ones by 13% in the median and were mostly too high, most of all in the magnets Fe and FeSn, at 1.7 and 2.6 times the measured."}, "notes": ["BoltzTraP2 interpolated the bands from 781 irreducible k-points. The sums over the Fermi surface are at 300 K, without spin–orbit coupling. The plasma frequency is Drude's, unscreened. All electrons are taken to have one mean free path λ, which isn't calculated. Correlations that make electrons heavier are left out."], "values": {"plasma_frequency_eV": 3.28, "rms_fermi_velocity_1e5_m_per_s": 3.68, "resistivity_times_mean_free_path_1e-16_ohm_m2": 23.1, "lowest_plasma_frequency_eV": 1.64, "highest_plasma_frequency_eV": 3.84, "resistivity_times_mean_free_path_along_best_axis_1e-16_ohm_m2": 17.6, "resistivity_times_mean_free_path_along_worst_axis_1e-16_ohm_m2": 60.8}, "structure": {"cell": {"a": 6.649, "c": 16.738}, "sites": [["Ba", "6c", 0, 0, 0.2926], ["Pt", "18h", 0.1354, 0.8646, 0.1202], ["Al", "3a", 0, 0, 0], ["Si", "3b", 0, 0, 0.5]], "relaxed_in": "r²SCAN", "starting_structure": "a calculated one from the Alexandria database"}, "ground_state": {"method": "r²SCAN", "program": "dft", "energy_above_hull_meV_per_atom": 61, "magnetic_order": "none"}, "notes_on_the_results": {"notes": ["The plasma frequency is 3.84 eV in the ab plane and 1.64 along c, with a root mean square of 3.28. On their own k-mesh, these sums have 0.65 states per eV and atom at the Fermi level.", "The resistivity times λ is 17.6 × 10⁻¹⁶ Ω m² in the ab plane and 60.8 along c, with a harmonic mean of 23.1."]}, "run_times": {"this_property": ["r²SCAN single point with band energies (10 atoms, 6×6×6 k-mesh, bands at 44 k-points): 16 s on 4 vCPUs (AMD EPYC).", "r²SCAN single point with band energies, 6 runs (10 atoms, 6×6×6 k-mesh): from 9 s (bands at 111 k-points) to 24 s (bands at 320 k-points) on 16 vCPUs (AMD EPYC), summing to 1.8 min.", "BoltzTraP2, band interpolation and Boltzmann transport, 4 runs (10 atoms, 4 bands): from 3 s (111 irreducible k-points) to 6 s (781 irreducible k-points) on 4 vCPUs (Intel Xeon), summing to 17 s.", "Together these used 31 vCPU-minutes."]}}